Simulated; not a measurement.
{"formula": "In5Bi2", "space_group": "C2/m", "property": "plasma frequency and Fermi velocity", "method": {"name": "r²SCAN+rVV10", "program": "The DFT code and BoltzTraP2 26.3.1", "known_error": "In our tests on 28 metals, its plasma frequencies missed the measured ones by 13% in the median and were mostly too high, most of all in the magnets Fe and FeSn, at 1.7 and 2.6 times the measured."}, "notes": ["The sums over the Fermi surface are at 300 K, without spin–orbit coupling. The plasma frequency is Drude's, unscreened. All electrons are taken to have one mean free path λ, which isn't calculated. Correlations that make electrons heavier are left out."], "caution": "Some of these results are doubtful; see the notes after them.", "values": {"plasma_frequency_eV": 4.91, "rms_fermi_velocity_1e5_m_per_s": 7.65, "resistivity_times_mean_free_path_1e-16_ohm_m2": 16.7, "lowest_plasma_frequency_eV": 4.59, "highest_plasma_frequency_eV": 5.46, "resistivity_times_mean_free_path_along_best_axis_1e-16_ohm_m2": 14.4, "resistivity_times_mean_free_path_along_worst_axis_1e-16_ohm_m2": 18.4}, "structure": {"cell": {"a": 16.36, "b": 6.802, "c": 7.671, "beta": 112.56}, "sites": [["In", "4g", 0, 0.2568, 0], ["In", "4i", 0.13, 0, 0.8661], ["In", "4i", 0.4364, 0, 0.6101], ["In", "8j", 0.2146, 0.2744, 0.2776], ["Bi", "4i", 0.0874, 0, 0.423], ["Bi", "4i", 0.3379, 0, 0.1626]], "relaxed_in": "r²SCAN+rVV10", "starting_structure": "a calculated one, made by putting other elements into a structure from the Materials Project or the Crystallography Open Database and relaxing it with the learned potential PET-OMat"}, "ground_state": {"method": "r²SCAN+rVV10", "program": "dft", "energy_above_hull_meV_per_atom": 63, "magnetic_order": "none"}, "notes_on_the_results": {"notes": ["The plasma frequency is 5.46 eV at 6° from the normal to the ab plane, 4.63 along b and 4.59 at 6° from a, with a root mean square of 4.91. On their own k-mesh, these sums have 0.44 states per eV and atom at the Fermi level.", "The resistivity times λ is 14.4 × 10⁻¹⁶ Ω m² at 5° from the normal to the ab plane, 18.0 along b and 18.4 at 5° from a, with a harmonic mean of 16.7.", "A check of the slopes at some points suggests that the interpolation makes the plasma frequency about 4% too low.", "The remaining notes are on the crystal's structure and ground state.", "The crystal's relaxation moved far from the starting structure.", "Started from a learned potential's guess instead, DFT relaxes the crystal into another form, with space group C2/m and 28.24 Å³ per atom, which is 24 meV per atom lower, and which the energy above the hull doesn't count."]}, "run_times": {"this_property": ["r²SCAN+rVV10 single point with band energies, 17 runs (14 atoms, 120 k-points): from 15 s (bands at 58 k-points) to 1.8 min (bands at 1,504 k-points) on 16 vCPUs (AMD EPYC), summing to 20 min.", "BoltzTraP2, band interpolation and Boltzmann transport, 5 runs (14 atoms, 8 bands): from 5 s (58 irreducible k-points) to 55 s (3,007 irreducible k-points) on 4 vCPUs (AMD EPYC), summing to 86 s.", "BoltzTraP2, band interpolation and Boltzmann transport (14 atoms, 8 bands, 8,938 irreducible k-points): 3.8 min on 32 vCPUs (AMD EPYC).", "Together these used 7.4 vCPU-hours."]}}